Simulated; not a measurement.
{"formula": "Sc3BO6", "space_group": "Cmc2_1", "property": "Raman spectrum", "method": {"name": "harmonic modes at Γ, from force constants, Born charges and Raman tensors by perturbation theory in r²SCAN, with Placzek's formula for a powder's areas at 532 nm and 300 K, off resonance", "program": "The DFT code, with our own scripts for the modes, their symmetries and their areas", "known_error": "In our tests on 40 insulators, half of 110 measured Raman lines were met within 1.4%, and nine in ten within 7%; the line of largest area was the one that is measured strongest in 8 of 10 crystals (whose spectra we took from memory), and no efficiency was set against a measured one."}, "notes": ["Strongest means of largest area. Widths aren't calculated, and a narrow line may stand taller.", "Only a few kinds of bond are examined in naming a mode's motion, so it may also stretch others.", "Stability away from Γ wasn't calculated.", "The remaining notes are on the crystal's structure and ground state.", "The gap in r²SCAN is typically 20 to 30% too narrow, by our tests."], "caution": "Some of these results are doubtful; see the notes after them.", "structure": {"cell": {"a": 8.159, "b": 10.212, "c": 4.84}, "sites": [["Sc", "4a", 0, 0.1021, 0], ["Sc", "8b", 0.1903, 0.3933, 0.0569], ["B", "4a", 0, 0.3044, 0.6066], ["O", "4a", 0, 0.2942, 0.3001], ["O", "4a", 0, 0.4411, 0.72], ["O", "8b", 0.1447, 0.24, 0.742], ["O", "8b", 0.1617, 0.0198, 0.281]], "relaxed_in": "r²SCAN", "starting_structure": "a calculated one from the Alexandria database"}, "values": {"lines_allowed_by_symmetry": 57, "strongest_line_cm-1": 492, "strongest_line_percent_of_area": 10, "strongest_line_efficiency_1e-9_per_cm_per_sr": 35, "total_efficiency_1e-9_per_cm_per_sr": 350, "lines": [{"frequency_cm-1": 155, "symmetry": "A1", "area_percent_of_strongest": 98, "kinetic_energy_and_motion": "O 49%, Sc 49%"}, {"frequency_cm-1": 159, "symmetry": "A2", "area_percent_of_strongest": 1, "kinetic_energy_and_motion": "Sc 86%"}, {"frequency_cm-1": 185, "symmetry": "B1", "area_percent_of_strongest": 9, "kinetic_energy_and_motion": "Sc 87%"}, {"frequency_cm-1": 202, "symmetry": "B2", "area_percent_of_strongest": 28, "kinetic_energy_and_motion": "Sc 84%"}, {"frequency_cm-1": 207, "symmetry": "B1", "area_percent_of_strongest": 8, "kinetic_energy_and_motion": "Sc 88%"}, {"frequency_cm-1": 215, "symmetry": "A2", "area_percent_of_strongest": 1, "kinetic_energy_and_motion": "Sc 72%, O 28%"}, {"frequency_cm-1": 231, "symmetry": "A2", "area_percent_of_strongest": "<1", "kinetic_energy_and_motion": "Sc 54%, O 45%"}, {"frequency_cm-1": 240, "symmetry": "A1", "area_percent_of_strongest": 54, "kinetic_energy_and_motion": "Sc 82%, O 17%"}, {"frequency_cm-1": 248, "symmetry": "B2", "area_percent_of_strongest": 6, "kinetic_energy_and_motion": "Sc 76%, O 21%"}, {"frequency_cm-1": 259, "symmetry": "A1", "area_percent_of_strongest": 16, "kinetic_energy_and_motion": "Sc 51%, O 47%"}, {"frequency_cm-1": 263, "symmetry": "B1", "area_percent_of_strongest": 7, "kinetic_energy_and_motion": "O 62%, Sc 31%"}, {"frequency_cm-1": 273, "symmetry": "A2", "area_percent_of_strongest": 20, "kinetic_energy_and_motion": "Sc 87%"}, {"frequency_cm-1": 284, "symmetry": "B2", "area_percent_of_strongest": 7, "kinetic_energy_and_motion": "Sc 59%, O 38%"}, {"frequency_cm-1": 285, "symmetry": "A1", "area_percent_of_strongest": 22, "kinetic_energy_and_motion": "Sc 58%, O 31%"}, {"frequency_cm-1": 295, "symmetry": "A2", "area_percent_of_strongest": 24, "kinetic_energy_and_motion": "O 68%, Sc 32%; turns BO₄ groups"}, {"frequency_cm-1": 298, "symmetry": "B2", "area_percent_of_strongest": 11, "kinetic_energy_and_motion": "O 67%, Sc 22%; shifts BO₄ groups"}, {"frequency_cm-1": 299, "symmetry": "B1", "area_percent_of_strongest": 21, "kinetic_energy_and_motion": "O 93%; turns BO₄ groups"}, {"frequency_cm-1": 321, "symmetry": "A1", "area_percent_of_strongest": 21, "kinetic_energy_and_motion": "O 50%, Sc 48%"}, {"frequency_cm-1": 324, "symmetry": "A2", "area_percent_of_strongest": 19, "kinetic_energy_and_motion": "O 63%, Sc 26%"}, {"frequency_cm-1": 326, "symmetry": "A1", "area_percent_of_strongest": 44, "kinetic_energy_and_motion": "O 84%; stretches Sc–O"}, {"frequency_cm-1": 347, "symmetry": "A2", "area_percent_of_strongest": 19, "kinetic_energy_and_motion": "O 73%, Sc 24%; stretches Sc–O"}, {"frequency_cm-1": 357, "symmetry": "B1", "area_percent_of_strongest": 20, "kinetic_energy_and_motion": "O 91%; stretches Sc–O"}, {"frequency_cm-1": 360, "symmetry": "B2", "area_percent_of_strongest": 5, "kinetic_energy_and_motion": "O 58%, Sc 39%"}, {"frequency_cm-1": 373, "symmetry": "B2", "area_percent_of_strongest": 4, "kinetic_energy_and_motion": "Sc 62%, O 38%; stretches Sc–O"}, {"frequency_cm-1": 377, "symmetry": "B1", "area_percent_of_strongest": 36, "kinetic_energy_and_motion": "O 92%; turns BO₄ groups"}, {"frequency_cm-1": 382, "symmetry": "A1", "area_percent_of_strongest": 35, "kinetic_energy_and_motion": "O 74%, Sc 22%; stretches Sc–O"}, {"frequency_cm-1": 392, "symmetry": "B1", "area_percent_of_strongest": 64, "kinetic_energy_and_motion": "O 92%; stretches Sc–O"}, {"frequency_cm-1": 395, "symmetry": "A2", "area_percent_of_strongest": 18, "kinetic_energy_and_motion": "O 96%; stretches Sc–O"}, {"frequency_cm-1": 405, "symmetry": "A1", "area_percent_of_strongest": 13, "kinetic_energy_and_motion": "O 77%, Sc 23%"}, {"frequency_cm-1": 416, "symmetry": "B2", "area_percent_of_strongest": 3, "kinetic_energy_and_motion": "Sc 73%, O 26%; stretches Sc–O"}, {"frequency_cm-1": 424, "symmetry": "B1", "area_percent_of_strongest": 6, "kinetic_energy_and_motion": "Sc 86%"}, {"frequency_cm-1": 440, "symmetry": "A1", "area_percent_of_strongest": 15, "kinetic_energy_and_motion": "Sc 67%, O 32%; stretches Sc–O"}, {"frequency_cm-1": 456, "symmetry": "A2", "area_percent_of_strongest": 2, "kinetic_energy_and_motion": "O 95%; bends BO₄ groups"}, {"frequency_cm-1": 467, "symmetry": "B2", "area_percent_of_strongest": 13, "kinetic_energy_and_motion": "O 89%; bends BO₄ groups"}, {"frequency_cm-1": 470, "symmetry": "A2", "area_percent_of_strongest": 2, "kinetic_energy_and_motion": "O 89%; stretches Sc–O"}, {"frequency_cm-1": 470, "symmetry": "A1", "area_percent_of_strongest": 22, "kinetic_energy_and_motion": "O 87%; stretches Sc–O"}, {"frequency_cm-1": 492, "symmetry": "B2", "area_percent_of_strongest": 100, "kinetic_energy_and_motion": "O 97%; stretches Sc–O"}, {"frequency_cm-1": 496, "symmetry": "B1", "area_percent_of_strongest": 39, "kinetic_energy_and_motion": "O 94%; bends BO₄ groups"}, {"frequency_cm-1": 525, "symmetry": "B1", "area_percent_of_strongest": 7, "kinetic_energy_and_motion": "O 89%; stretches Sc–O"}, {"frequency_cm-1": 546, "symmetry": "B2", "area_percent_of_strongest": 6, "kinetic_energy_and_motion": "O 91%; stretches Sc–O"}, {"frequency_cm-1": 580, "symmetry": "A1", "area_percent_of_strongest": 3, "kinetic_energy_and_motion": "O 92%; bends BO₄ groups"}, {"frequency_cm-1": 615, "symmetry": "A2", "area_percent_of_strongest": 17, "kinetic_energy_and_motion": "O 98%; bends BO₄ groups"}, {"frequency_cm-1": 628, "symmetry": "B2", "area_percent_of_strongest": 5, "kinetic_energy_and_motion": "O 99%; bends BO₄ groups"}, {"frequency_cm-1": 647, "symmetry": "A1", "area_percent_of_strongest": 20, "kinetic_energy_and_motion": "O 99%; bends BO₄ groups"}, {"frequency_cm-1": 660, "symmetry": "B2", "area_percent_of_strongest": 2, "kinetic_energy_and_motion": "O 98%; bends BO₄ groups"}, {"frequency_cm-1": 665, "symmetry": "A1", "area_percent_of_strongest": 15, "kinetic_energy_and_motion": "O 89%; stretches Sc–O"}, {"frequency_cm-1": 685, "symmetry": "B1", "area_percent_of_strongest": 3, "kinetic_energy_and_motion": "O 95%; bends BO₄ groups"}, {"frequency_cm-1": 715, "symmetry": "A2", "area_percent_of_strongest": 41, "kinetic_energy_and_motion": "O 95%; stretches Sc–O"}, {"frequency_cm-1": 750, "symmetry": "B2", "area_percent_of_strongest": 2, "kinetic_energy_and_motion": "O 98%; stretches Sc–O"}, {"frequency_cm-1": 800, "symmetry": "A1", "area_percent_of_strongest": 7, "kinetic_energy_and_motion": "O 98%; stretches B–O symmetrically"}, {"frequency_cm-1": 807, "symmetry": "B2", "area_percent_of_strongest": "<1", "kinetic_energy_and_motion": "O 87%; stretches B–O"}, {"frequency_cm-1": 817, "symmetry": "B1", "area_percent_of_strongest": 13, "kinetic_energy_and_motion": "B 84%; stretches B–O antisymmetrically"}, {"frequency_cm-1": 840, "symmetry": "B2", "area_percent_of_strongest": 15, "kinetic_energy_and_motion": "B 81%, O 19%; stretches B–O antisymmetrically"}, {"frequency_cm-1": 855, "symmetry": "A1", "area_percent_of_strongest": 4, "kinetic_energy_and_motion": "B 88%; stretches B–O antisymmetrically"}, {"frequency_cm-1": 898, "symmetry": "A2", "area_percent_of_strongest": 10, "kinetic_energy_and_motion": "B 71%, O 26%; stretches B–O antisymmetrically"}, {"frequency_cm-1": 899, "symmetry": "B2", "area_percent_of_strongest": 3, "kinetic_energy_and_motion": "B 77%, O 20%; stretches B–O antisymmetrically"}, {"frequency_cm-1": 899, "symmetry": "A1", "area_percent_of_strongest": 6, "kinetic_energy_and_motion": "B 74%, O 23%; stretches B–O antisymmetrically"}], "optical_modes_by_where_symmetry_allows_them": {"Raman": "13A2", "Raman and infrared": "16A1 + 12B1 + 16B2"}, "mean_electronic_permittivity": 4.25}, "ground_state": {"method": "r²SCAN", "program": "dft", "energy_above_hull_meV_per_atom": 56, "magnetic_order": "none"}, "notes_on_the_results": {"notes": ["The line at 155 cm⁻¹ is 98% as strong as the strongest, so a small error could make them change places.", "In the vibration at 492 cm⁻¹, with the largest move of an atom taken as 0.1 Å, the first-order changes of length include −0.08 to +0.08 Å for Sc–O (2.01 to 2.30 Å long, and changing most at 2.07).", "For the three strongest lines, the sites with at least 15% of the kinetic energy are: O4 (89%) in the B2 line at 492 cm⁻¹; Sc1 (44%), O4 (18%) and O2 (18%) in the A1 line at 155 cm⁻¹; O4 (63%) in the B1 line at 392 cm⁻¹. An element's sites are numbered in the structure's order.", "Polar modes are given at their transverse frequencies, with only the Raman area that is scattered within about 15 cm⁻¹ of those. Their longitudinal and oblique waves scatter at other frequencies, up to 982 cm⁻¹, and are left out of the lines, the total and the shares."]}, "run_times": {"this_property": ["r²SCAN DFPT Γ-point phonons, permittivity and Born charges with their ground state (20 atoms, 54 k-points, further k-points of its own for the field's response): 3.0 min on 4 vCPUs (Intel Xeon 6975P-C).", "r²SCAN DFPT Raman tensors and χ⁽²⁾ with their ground state (20 atoms, 36 k-points, further k-points of its own for the field's response): 27 s on 16 vCPUs (AMD EPYC).", "Together these used 19 vCPU-minutes."]}}